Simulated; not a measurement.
{"formula": "Zr6CON", "space_group": "P4_2nm", "property": "surface energy and work function", "of": {"face": "(1 0 0)", "termination": "3 Zr, with CON at 1.11 Å beneath it as cut"}, "method": {"name": "r²SCAN on a slab", "program": "dft", "known_error": "In our r²SCAN tests, work functions were 0.2 eV too low on average and up to 0.7 (37 faces of 16 crystals), and five elements' mean surface energies within 21% of measurement; compounds' are untested."}, "notes": ["The surface stress is rough: in our test on one face of a metal, it went from 0.8 to 1.9 N/m with the mesh and the thickness.", "The cut breaks 44.2 Zr–Zr (3.19 to 3.26 Å), 3.7 Zr–C (2.27 Å), 3.7 Zr–N (2.26 Å) and 3.7 Zr–O (2.29 Å) bonds per nm², for the two new faces together.", "The slab is bare and stoichiometric. A learned potential (PET-OMat) chose its cut and starting positions, from which r²SCAN relaxed it. A reconstruction may have been missed, and no other thickness was tried."], "values": {"surface_energy_J_per_m2": 2.47, "work_function_eV": 3.34, "tensile_surface_stress_averaged_over_directions_N_per_m": 4.6, "outer_atoms_move_out_from_slab_middle_A": {"Zr": -0.29}}, "structure": {"cell": {"a": 5.437, "c": 9.981}, "sites": [["Zr", "4c", 0.2022, 0.2022, 0], ["Zr", "4c", 0.205, 0.205, 0.3303], ["Zr", "4c", 0.2059, 0.2059, 0.664], ["C", "2a", 0, 0, 0.8312], ["O", "2a", 0, 0, 0.4986], ["N", "2a", 0, 0, 0.1645]], "relaxed_in": "r²SCAN", "starting_structure": "a calculated one from the Alexandria database", "slab": {"atoms": 36, "thickness_A": 10.9, "surface_cell": {"a": 5.44, "b": 9.98, "gamma": 90.0}}}, "ground_state": {"method": "r²SCAN", "program": "dft", "energy_above_hull_meV_per_atom": 31, "magnetic_order": "none"}, "run_times": {"this_property": ["The learned potential PET-OMat, first guess at the structure, which DFT may not use (18 atoms): 12 s on 4 vCPUs (AMD EPYC).", "The learned potential PET-OMat, screening and relaxations of candidate slabs, 3 runs (at most 112 atoms): from 77 s (1 face) to 7.2 min (12 faces) on 16 vCPUs (AMD EPYC), summing to 11 min.", "r²SCAN relaxation in a fixed cell, 3 runs (cell with vacuum): from 29 s (36 atoms, 49 k-points, 6 steps) to 3.0 min (54 atoms, 28 k-points, 6 steps) on 16 vCPUs, summing to 5.3 min.", "r²SCAN single point, 6 runs: from 14 s to 77 s (both of those: 18 atoms, 700 k-points) on 16 vCPUs, summing to 4.1 min.", "Together these used 5.4 vCPU-hours.", "These runs were for 3 cuts of its faces together."]}}